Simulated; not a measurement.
{"formula": "Cu2Sb", "space_group": "P4/nmm", "property": "relaxed structure and ground state", "method": {"name": "PBEsol", "program": "VASP 6.6.1", "in_general": "The crystal is relaxed with density functional theory in VASP, a plane-wave PAW code, using PBEsol, a GGA functional, with spin. DFT starts from a learned potential's guess (PET-MAD or PET-OMat) where that lies near the starting structure, and from the starting structure too where the guess goes far. A few collinear magnetic orders are tried wherever a moment survives, and the relaxation keeps the starting symmetry unless such an order lowers it. All this is at 0 K, for perfectly ordered crystals, without zero-point energy, spin–orbit coupling, a Hubbard U or long-range dispersion forces. VASP gives the energies, forces and stresses, and our own optimiser moves the atoms and the cell, with the stress corrected for the finite cutoff."}, "structure": {"origin_choice": 2, "cell": {"a": 3.957, "c": 6.06}, "sites": [["Cu", "2a", 0.75, 0.25, 0], ["Cu", "2c", 0.25, 0.25, 0.2644], ["Sb", "2c", 0.25, 0.25, 0.6974]], "relaxed_in": "PBEsol", "starting_structure": "a measured one from the Crystallography Open Database", "before_relaxation": {"space_group": "P4/nmm", "origin_choice": 2, "cell": {"a": 4.001, "c": 6.104}, "sites": [["Cu", "2a", 0.75, 0.25, 0], ["Cu", "2c", 0.25, 0.25, 0.27], ["Sb", "2c", 0.25, 0.25, 0.7]]}}, "values": {"volume_Å3_per_atom": 15.81, "density_g_per_cm3": 8.71, "formation_energy_eV_per_atom": 0.004, "band_gap_eV": 0.0, "magnetic_order": "none"}, "measured": ["Measured at an unlisted temperature: a = 4.001 Å and c = 6.104 Å (Zeitschrift für Kristallographie 171, 23, 1985; COD 9008317). The relaxed volume is 2.9% smaller. In the measured cell, the relaxed fractional coordinates put every atom within 0.04 Å of its measured place."], "notes_on_the_results": {"notes": ["Relaxed Cu₂Sb: space group P4/nmm, 6 atoms in the primitive cell, 15.81 Å³ per atom, 8.71 g/cm³", "Neighbours: Cu1 has 8 Cu (4 at 2.55 and 4 at 2.80 Å) and 4 Sb at 2.70 Å [cuboctahedron]. Cu2 has 4 Cu at 2.55 Å and 5 Sb (1 at 2.62 and 4 at 2.81 Å). Sb has 9 Cu (1 at 2.62, 4 at 2.70 and 4 at 2.81 Å). The shortest Sb–Sb distance is 3.68 Å.", "Formation energy: 0.004 eV per atom, from fcc Cu (space group Fm-3m) and rhombohedral Sb (space group R-3m).", "Magnetism: no moments. No lower state came from starting with parallel spins.", "Band gap (PBEsol): none, so it is a metal. The density of states at the Fermi level, averaged over about 0.1 eV, is 0.29 per eV per atom."]}, "run_times": {"this_calculation": ["VASP, PBEsol single point, 4 runs (6 atoms): from 18 s (75 k-points, spin-polarised, light settings) to 35 s (256 k-points, spin-polarised, light settings) on 16 vCPUs, summing to 1.8 min.", "The learned potential PET-OMat, finite-difference Hessian to precondition DFT's relaxation, 2 runs (6 atoms): 10 to 12 s each on 4 vCPUs (AMD EPYC).", "VASP, PBEsol relaxation, 2 runs (6 atoms): 81 s (192 k-points, 4 steps) and 90 s (490 k-points, 3 steps) on 16 vCPUs (AMD EPYC).", "VASP, PBEsol single point with band energies (6 atoms, 490 k-points, bands at 144 k-points): 60 s on 16 vCPUs (AMD EPYC).", "Together these used 92 vCPU-minutes."]}}